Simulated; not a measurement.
{"formula": "Sr2Al6O11", "space_group": "Pnnm", "property": "surface energy and band edges", "of": {"face": "(0 1 0)", "terminations": ["2 Al, with O at 0.41 Å beneath it as cut", "Sr, with SrO2 at 0.34 Å beneath it as cut"]}, "method": {"name": "r²SCAN on a slab, with HSE06 for the band edges that are marked so", "program": "dft", "known_error": "In our tests on ten faces, ionisation energies were on average 0.4 eV off in HSE06 and 0.8 in r²SCAN, and up to 1.1 and 1.7 too low (MgO), and seven faces' affinities 0.3 and 0.4 eV off on average, and up to 0.9 and 1.2; the surface energy is untested."}, "notes": ["Those differ slightly, which adds to the error of any difference between the runs, and can by itself fail a check.", "The band edges are the crystal's own, and leave out the face's states in the gap, which either side may hold.", "The cut breaks 14.6 Sr–O (2.49 to 2.85 Å) and 4.9 Al–O (1.74 Å) bonds per nm², for the two new faces together.", "The slab's two sides differ, so its energy and stress are their means, and any pair of numbers is in the order of the terminations.", "The slab is bare and stoichiometric. A learned potential (PET-OMat) chose its cut and starting positions, from which r²SCAN relaxed it, with its middle held. A reconstruction may have been missed.", "The remaining notes are on the crystal's structure and ground state.", "The gap in r²SCAN is typically 20 to 30% too narrow, by our tests."], "caution": "Some of these results are doubtful; see the notes after them.", "structure": {"cell": {"a": 4.883, "b": 21.936, "c": 8.404}, "sites": [["Sr", "4g", 0.0392, 0.1545, 0], ["Sr", "4g", 0.3818, 0.6386, 0], ["Al", "2a", 0, 0, 0], ["Al", "2c", 0, 0.5, 0], ["Al", "4e", 0, 0, 0.3331], ["Al", "8h", 0.0085, 0.4256, 0.321], ["Al", "8h", 0.1191, 0.286, 0.2054], ["O", "4g", 0.062, 0.2966, 0], ["O", "4g", 0.3294, 0.4551, 0], ["O", "4g", 0.3267, 0.0558, 0], ["O", "8h", 0.0033, 0.6537, 0.3187], ["O", "8h", 0.0246, 0.7843, 0.2629], ["O", "8h", 0.1504, 0.9513, 0.163], ["O", "8h", 0.1773, 0.5482, 0.1583]], "relaxed_in": "r²SCAN", "starting_structure": "a measured one from the Crystallography Open Database", "slab": {"atoms": 152, "thickness_A": 43.9, "surface_cell": {"a": 4.88, "b": 8.4, "gamma": 90.0}}}, "values": {"mean_surface_energy_J_per_m2": 1.62, "ionisation_energy_eV": [6.66, 4.54], "electron_affinity_eV": [1.73, -0.39], "ionisation_energy_hse06_eV": [7.42, 5.26], "electron_affinity_hse06_eV": [1.48, -0.67], "filled_surface_states_above_valence_top_eV": 0.63, "empty_surface_states_below_conduction_bottom_eV": 1.36, "mean_tensile_surface_stress_averaged_over_directions_N_per_m": -0.1, "outer_atoms_move_out_from_slab_middle_A": [{"Al": -0.07}, {"Sr": -0.42}]}, "ground_state": {"method": "r²SCAN", "program": "dft", "energy_above_hull_meV_per_atom": 0, "magnetic_order": "none"}, "notes_on_the_results": {"notes": ["The lowest of the face's empty states lies only 0.97 eV under the lower of the two vacuum levels. If it's on that side, it may reach well outside the face.", "Another cut of this face gives 1.61 J/m², as the mean of its two sides."]}, "run_times": {"this_property": ["The learned potential PET-OMat, first guess at the structure, which DFT may not use (76 atoms): 16 s on 4 vCPUs (AMD EPYC).", "The learned potential PET-OMat, screening and relaxations of candidate slabs, 8 runs: from 8 s (at most 128 atoms) to 13 min (at most 200 atoms, 4 faces) on 16 vCPUs, summing to 33 min.", "r²SCAN single point, 26 runs: from 14 s (76 atoms, 20 k-points) to 12 min (228 atoms, 24 k-points, cell with vacuum) on 16 vCPUs, summing to 71 min.", "r²SCAN relaxation in a fixed cell, 6 runs (cell with vacuum): from 40 s (76 atoms, 8 k-points, 6 steps) to 2.5 min (152 atoms, 8 k-points, 9 steps) on 16 vCPUs (AMD EPYC), summing to 10 min.", "r²SCAN single point with band energies, 5 runs: from 11 s (76 atoms, 8 k-points, bands at 1 k-point) to 4.8 min (152 atoms, 15 k-points, bands at 22 k-points, cell with vacuum) on 16 vCPUs (AMD EPYC), summing to 13 min.", "HSE06 single point (76 atoms, 8 k-points): 33 s on 32 vCPUs (AMD EPYC).", "HSE06 single point, 2 runs (76 atoms, 6 k-points, cell with vacuum): 9.7 to 10 min each on 16 vCPUs (AMD EPYC).", "HSE06 single point (152 atoms, 3 k-points, cell with vacuum): 95 min on 32 vCPUs (Intel Xeon).", "Together these used 90 vCPU-hours.", "These runs were for 6 cuts of its faces together."]}}